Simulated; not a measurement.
{"formula": "TiMo2Se4S2", "space_group": "P3m1", "property": "lattice thermal conductivity", "of": {"temperature_K": 300}, "method": {"name": "harmonic phonons by finite displacements in r²SCAN+rVV10", "program": "Our DFT code for the forces and phonopy 4.13 for the interpolation, with our own scripts for the force constants and sums", "known_error": "In our tests of r²SCAN, 11 of 136 crystals with a measured structure had an imaginary mode, and in 7 crystals whose lowest mode was at 20i to 73i cm⁻¹, VASP's lay within 9 cm⁻¹ of it."}, "notes": ["The electrons are smeared by 0.15 eV, which weakens any anomaly that comes from the Fermi surface.", "In a metal an imaginary mode can depend on the functional: in our test on a compound without moments, one of about 70i cm⁻¹ in r²SCAN was a real 75 in PBEsol.", "The k-points can move a metal's low modes far: in our tests a denser mesh raised one by half in one metal, and made a large imaginary one real in another."], "caution": "The crystal's structure or ground state is in some doubt; see the notes after the results.", "structure": {"cell": {"a": 3.315, "c": 19.614}, "sites": [["Ti", "1a", 0, 0, 0], ["Mo", "1a", 0, 0, 0.348], ["Mo", "1b", "1/3", "2/3", 0.6791], ["Se", "1a", 0, 0, 0.595], ["Se", "1a", 0, 0, 0.7635], ["Se", "1b", "1/3", "2/3", 0.2637], ["Se", "1b", "1/3", "2/3", 0.4322], ["S", "1b", "1/3", "2/3", 0.0764], ["S", "1b", "1/3", "2/3", 0.9233]], "relaxed_in": "r²SCAN+rVV10", "starting_structure": "a calculated one from the Alexandria database"}, "values": {"conductivity_W_per_m_K": null}, "ground_state": {"method": "r²SCAN+rVV10", "program": "our DFT code", "energy_above_hull_meV_per_atom": 70, "magnetic_order": "none"}, "notes_on_the_results": {"notes": ["No conductivity was calculated, since the Boltzmann equation needs every phonon to be real.", "There are imaginary modes at 2 of the 4 wavevectors that were calculated. The lowest calculated mode is 12i cm⁻¹ at A. It has 37% of its kinetic energy on Se, 23% on S, 22% on Mo and 17% on Ti, and moves the atoms mostly perpendicular to c. So the crystal, as calculated, would probably distort at 0 K, unless zero-point motion prevents it. Heat can make such a structure stable, which harmonic phonons can't show.", "The remaining notes are on the crystal's structure and ground state.", "The ground state's bands, in r²SCAN+rVV10, touch or overlap only slightly, and that functional can close a real gap."]}, "run_times": {"this_property": ["Our DFT code, r²SCAN+rVV10 single point, 92 runs: from 30 s (9 atoms, 648 k-points) to 4.9 min (18 atoms, 864 k-points) on 16 vCPUs, summing to 2.5 h.", "phonopy, phonon spectrum and thermal properties from given force constants (9 atoms): 2 s on 4 vCPUs (AMD EPYC).", "phonopy, phonon density of states from given force constants (9 atoms): 2 s on 4 vCPUs (AMD EPYC).", "Together these used 41 vCPU-hours."]}}